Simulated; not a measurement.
{"step": "CH2CH2OH* → CH2CHOH* + H*", "face": "Mo(110)", "about": "Part of a network of reactions for the thermal atomic layer deposition of Mo on itself. The slab was cut from the crystal at rev-vdW-DF2's lattice (a = 3.149 Å), and is 6.7 Å thick, with its lowest 50% of atoms held. In rev-vdW-DF2's tests of this slab with Cl, CO and an adatom, a finer k-mesh than the energies' moved an energy of adsorption by up to 0.03 eV (1.5%), a wider cell (where the site was the same) by 0.02 eV (0.8%), and more held layers by 0.02 eV (0.9%), where the percentages are of those energies' mean size. ", "method": "Plane-wave PAW DFT in our DFT code. rev-vdW-DF2 made the structures and vibrations, from starts that learned potentials proposed, and r²SCAN+rVV10, optB88-vdW and RPBE are single points on those structures. optB88-vdW is close kin to rev-vdW-DF2, so their agreement shows little, and RPBE has no dispersion, so it binds large fragments too weakly. A star marks what is adsorbed. Each fragment is alone in its cell on a clean face, where a film that grows is crowded and rough. Energies are electronic, with no zero-point energy unless they say so. The slab is Mo64, with its lowest 32 atoms held, in a cell of 1.12 nm² by 22.5 Å, with a dipole correction. Its k-mesh is 2×2 shifted for structures and 3×3 for energies, which are extrapolated from a Gaussian smearing of 0.2 eV. Each energy had a search for lower electronic states. rev-vdW-DF2's also tested for a magnet, and the other methods have spin only where it found one. Wavenumbers are with the slab held still, so by the reduced mass the stretch of a bond to one of its atoms is too low, by up to about half where that atom is much the lighter. Reactants and products are each at their lowest found, and apart, from runs that aren't among those timed here. Atoms count as bonded within 1.22 times the sum of their covalent radii plus 0.1 Å, and hollows of different stacking aren't told apart.", "search": "The learned potential PET-MAD began 18 scans and 40 guesses with the bonds half made, and refined the lowest, which it also tried at 24 other places. Another learned potential climbed from 32 copies of the lowest tops. DFT tried 3 of the lowest paths, and a lower one may exist. Moves between sites and conformers are taken to be faster than the step. One calculator jumped between all these structures, which is the likely cause of any warning on its trajectory's energy.", "known_errors": ["Against 15 barriers of small molecules on Ru, Rh, Ir and NiAl, derived from measurements (three are those of functionals that match molecular beams, one of them RPBE), the mean absolute error was 0.41 eV (46% of the mean size) in rev-vdW-DF2, 0.50 (55%) in r²SCAN+rVV10, 0.35 (39%) in optB88-vdW and 0.16 (18%) in RPBE. On average rev-vdW-DF2 put the 7 from the gas 0.56 eV (77%) too low, the 5 splittings on the surface 0.29 eV (31%) too low and the 3 recombinations 0.28 eV (22%) too high. In rev-vdW-DF2, 29 differences between them of over 0.2 eV (0.87 on average) were 58% off, and 86% had the right sign. So rev-vdW-DF2 missed our pass mark (0.2 eV and 25%, with differences under 50% off and 85% right in sign). RPBE met it. Trends between faces are barely tested. No measured case had a halogen, a precursor or a large ligand, or was on Mo or a silicide.", "A random 162 steps were searched again on PET-MAD alone, about three times as hard and from another seed. In rev-vdW-DF2 its top was over 0.1 eV lower (about 14% of a typical barrier) in 24, and that much higher in 11. Only 10 of the lower ones were converged saddles that lead to the products, and those were at most 0.5 eV lower.", "As a test of the program alone, VASP made r²SCAN+rVV10 single points on the same structures for 1099 steps of smaller fragments without spin. Its barriers differed from our DFT code's by a mean 0.004 eV (0.6% of their mean size), and by at most 0.03."], "outcome": "The top is a saddle that was converged on DFT's forces, with a negative curvature along its mode. DFT relaxations from its two sides gave the structures before and after it. Those could stop at 0.05 eV/Å, so either may be a shelf and no true minimum.", "top_above_the_reactants_eV": {"rev-vdW-DF2": 0.31, "r²SCAN+rVV10": 0.32, "optB88-vdW": 0.43, "RPBE": 0.37, "range": "0.12 eV, 34% of their mean size (0.12 eV without RPBE)"}, "reaction_energy_eV": {"rev-vdW-DF2": -0.5, "r²SCAN+rVV10": -0.53, "optB88-vdW": -0.41, "RPBE": -0.42, "range": "0.12 eV, 26% of their mean size (0.12 eV without RPBE)", "signs": "agree"}, "rates": {"about": "By transition-state theory, at kT/h over the highest in free energy of the top and the two sides, with no tunnelling, diffusion or count of equivalent paths. Where two fragments meet, a constant is per site, and is to be multiplied by both coverages. The adsorbate's atoms vibrate harmonically on a rigid slab, with imaginary modes and those under 50 cm⁻¹ raised to that, which understates the entropy of what is loosely bound.", "°C": [200, 300, 400], "forward": {"rev-vdW-DF2_zero_point_change_to_the_top_eV": -0.17, "rev-vdW-DF2_prefactor_over_the_top_at_300_°C_per_s": "3.4e+12", "log10_rate_constant_per_s": {"rev-vdW-DF2": [11.0, 11.3, 11.6], "r²SCAN+rVV10": [10.9, 11.2, 11.5], "optB88-vdW": [9.7, 10.2, 10.6], "RPBE": [10.3, 10.7, 11.0], "range": [1.3, 1.1, 1.0], "range_without_RPBE": [1.3, 1.1, 1.0]}}, "backward": {"rev-vdW-DF2_zero_point_change_to_the_top_eV": 0.0, "rev-vdW-DF2_prefactor_over_the_top_at_300_°C_per_s": "8.1e+12", "log10_rate_constant_per_s": {"rev-vdW-DF2": [4.3, 5.8, 6.9], "r²SCAN+rVV10": [3.7, 5.4, 6.5], "optB88-vdW": [3.9, 5.5, 6.6], "RPBE": [4.3, 5.9, 6.9], "range": [0.6, 0.5, 0.4], "range_without_RPBE": [0.6, 0.4, 0.4]}}}, "in_rev-vdW-DF2": {"apart": {"CH2CH2OH*": "C to 2 Mo; H to 1 Mo; O to 2 Mo", "CH2CHOH*": "C to 3 Mo; H to 1 Mo; C to 1 Mo; O to 1 Mo", "H*": "H to 3 Mo"}, "along_the_path": {"before": {"eV_against_the_top_on_the_structures_mesh": -0.12, "parting_C4–H6_Å": 1.17, "bonded": "C to 3 Mo; H to 1 Mo (×2); C to 1 Mo; O to 1 Mo"}, "top": {"eV_against_the_top_on_the_structures_mesh": 0.0, "parting_C4–H6_Å": 1.44, "bonded": "C to 3 Mo; H to 1 Mo (×2); C to 1 Mo; O to 1 Mo"}, "after": {"eV_against_the_top_on_the_structures_mesh": -0.75, "parting_C4–H6_Å": 2.6, "bonded": "C to 3 Mo; H to 1 Mo; C to 1 Mo; H to 3 Mo; O to 1 Mo"}}, "at_the_top": {"bonds_to_the_slab_Å": {"C1–Mo(s)": [2.35, 2.41, 2.41], "H3–Mo(s)": [2.05], "C4–Mo(s)": [2.3], "H6–Mo(s)": [1.81], "O7–Mo(s)": [2.37]}, "own_bonds_Å": {"C1–H2": 1.11, "C1–H3": 1.16, "C1–C4": 1.5, "C4–H5": 1.1, "C4–O7": 1.44, "O7–H8": 0.99}, "bader_charge_e": -0.71, "bader_charges_e": {"C1": -0.43, "H2": 0.04, "H3": -0.01, "C4": 0.3, "H5": 0.06, "H6": -0.15, "O7": -1.07, "H8": 0.55}, "work_function_eV": {"clean": 4.84, "with_it": 4.19}, "d_band_centre_of_the_bonded_atoms_when_clean_eV": -0.21, "largest_move_of_a_slab_atom_Å": 0.14, "wavenumbers_cm-1": "868i 145 170 249 259 357 459 504 532 655 774 851 973 1017 1070 1131 1174 1288 1329 1710 2356 2802 2992 3445", "structure_Å": "C1 0.00 0.00 1.75; H2 -0.74 0.61 2.31; H3 -0.29 -1.09 1.98; C4 1.40 0.19 2.25; H5 1.50 0.77 3.18; H6 2.43 0.91 1.54; O7 2.04 -1.09 2.34; H8 2.99 -0.95 2.56; Mo(s) 1.35 0.98 0.09; Mo(s) -0.41 -1.61 0.00; Mo(s) -1.38 1.00 0.04; Mo(s) 2.39 -1.69 0.08"}}, "run_times": ["a search for a fragment's poses with the learned potential PET-MAD (72 atoms): 413 s on 16 vCPUs (AMD EPYC).", "a search for a step's saddles with the learned potential PET-MAD (72 atoms): 801 s on 16 vCPUs (AMD EPYC).", "rev-vdW-DF2 search for a saddle and its ends in our DFT code, with the learned potential PET-MAD choosing the steps (72 atoms): 794 s on 16 vCPUs (AMD EPYC).", "rev-vdW-DF2 relaxation of a slab in our DFT code (64 atoms): 29 s on 16 vCPUs (AMD EPYC).", "rev-vdW-DF2 single point on a slab in our DFT code, with a search for lower electronic states, 3 runs (64 to 72 atoms): 19 to 332 s each on 16 vCPUs (AMD EPYC).", "r²SCAN+rVV10 single point on a slab in our DFT code, with a search for lower electronic states, 2 runs (64 to 72 atoms): 123 to 178 s each on 16 vCPUs (AMD EPYC).", "optB88-vdW single point on a slab in our DFT code, with a search for lower electronic states, 2 runs (64 to 72 atoms): 37 to 81 s each on 16 vCPUs (AMD EPYC).", "RPBE single point on a slab in our DFT code, with a search for lower electronic states, 2 runs (64 to 72 atoms): 32 to 50 s each on 16 vCPUs (AMD EPYC).", "searches for saddles and their ends with a learned potential, and not DFT (72 atoms): 16 s on one shared H100.", "rev-vdW-DF2 force constants of an adsorbate by finite differences in our DFT code, 2 runs (72 atoms): 553 to 585 s each on 16 vCPUs (AMD EPYC)."]}